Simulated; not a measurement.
{"formula": "SrGdCrO4", "space_group": "I4mm", "property": "magnetocrystalline anisotropy and orbital moments", "method": {"name": "r²SCAN with spin–orbit coupling, in the projected form, by second variation, and then self-consistently", "program": "dft", "known_error": "On insulators with first-row d³ or high-spin d⁵ ions in our tests, it missed the measured anisotropy by up to 0.35 meV per magnetic atom. On eight of those in the DFT code, second variation missed by up to 0.13 meV, which was half of that crystal's measured value, and gave the wrong sign for one with a tiny anisotropy. r²SCAN has no unique form for spins that can tilt. On 60 random magnets with small cells, in the DFT code but with older PAW data and coarser k-meshes, the spin–orbit part in its multicollinear form, which we trust less, differed from the projected form's by a median of 21%, and had the other sign for 6."}, "notes": ["A half-filled f shell has next to no orbital moment, so its own anisotropy is small. In our tests on gadolinium and on compounds of it and of europium, the results that passed our checks missed the measured anisotropy by up to 0.4 meV for each such atom in insulators, in r²SCAN, and by up to 1.8 in metals, in PBEsol.", "The anisotropy is for 0 K, and includes the dipolar energy. We haven't tested the orbital moments against measurements.", "The remaining notes are on the crystal's structure and ground state.", "In our tests on oxides, the gap in r²SCAN with a U missed measured ones by 0.5 eV on average, and was about as often too wide as too narrow.", "r²SCAN+U can choose the wrong magnetic order, or give one to a crystal that really has none."], "structure": {"cell": {"a": 3.823, "c": 12.139}, "sites": [["Sr", "2a", 0, 0, 0], ["Gd", "2a", 0, 0, 0.2824], ["Cr", "2a", 0, 0, 0.6425], ["O", "2a", 0, 0, 0.4687], ["O", "2a", 0, 0, 0.8065], ["O", "4b", 0, 0.5, 0.1527]], "relaxed_in": "r²SCAN+U (U = 1 eV on Cr)", "starting_structure": "a guess, made by putting other elements into a known structure and scaling its cell"}, "values": {"anisotropy_constant_MJ_per_m3": 0.31, "anisotropy_energy_meV_per_magnetic_atom": 0.087, "easy_axis": "[1 −1 0]", "hard_axis": "[110]", "direction_is_clear_of_the_known_error": false, "orbital_moments_μB": {"spins along [1 −1 0]": {"Gd": 0.017, "Cr": -0.022}, "spins along c": {"Gd": 0.015, "Cr": -0.02}}}, "ground_state": {"method": "r²SCAN+U", "program": "dft", "energy_above_hull_meV_per_atom": 15, "magnetic_order": "antiferromagnetic", "kind_of_order_is_decided_in_this_method": false}, "notes_on_the_results": {"notes": ["In the calculated order, Cr spins are opposed in all of the Cr–Cr pairs at 3.82 Å and in none at 5.41 Å. In the calculated order, Gd spins are opposed in all of the Gd–Gd pairs at 3.82 Å and in none at 5.41 Å. The real crystal's pattern can be another.", "Spin–orbit coupling is added to the collinear state by second variation, and then self-consistently. In r²SCAN the spin moments within atomic spheres are Gd ±6.85, Cr ±2.26 μB. This calculation leaves out the U, so its moments and gap differ from the ground state's. The magnetic atoms are taken to be those of Gd and Cr. Without spin–orbit coupling, and on a rough k-mesh, the gap is about 2.4 eV. With the coupling, the narrowest in the self-consistent runs is 2.27 eV.", "The easiest direction comes out as [1 −1 0]. Spins along c cost 0.087 meV per magnetic atom more, and along [110], the hardest, 0.157. The barrier between the first two is K = 0.314 MJ/m³, to within about 0.001 from the k-points and their smearing. K is less than semilocal functionals can miss by for half-filled f shells, so which direction is easier isn't settled. The order has less symmetry than the crystal, and this is for the domain whose spins are reversed by the shortest step along [1 −1 1] and kept by that along [111].", "In meV per magnetic atom, the energy along c less that along [1 −1 0] is made of +0.077 from spin–orbit coupling in second variation, −0.001 from making it self-consistent and +0.012 from the dipolar fields between the atoms (without a sample's shape). Half the change in each element's spin–orbit energy is Sr +0.000, Gd +0.050, Cr +0.010, O +0.003. That splits what two elements cause together equally between them, and would add up to the first part if second order were exact.", "Orbital moments are means over a site's atoms, projected on orthogonalised (Löwdin) atomic orbitals, in second variation, and positive where parallel to the atom's spin.", "The dipolar part is summed over the spin density of the run without spin–orbit coupling. It leaves out each atom's field on itself, taking an atom to be all the points that lie nearest to it. With touching spheres as the atoms, it would be +0.011 meV per magnetic atom, in place of +0.012.", "In its projected form, r²SCAN sees the spin density only along the direction that is being tested, so a tilt of the spins away from that direction has no exchange field.", "The finest k-mesh has 600 points, with a smearing of 0.05 eV. The directions are compared by their free energies at that smearing. The PAW data and the cutoff, of 594 eV, are the defaults of the DFT code."]}, "run_times": {"this_property": ["r²SCAN single point (14 atoms, 75 k-points, spin-polarised): 14 s on 16 vCPUs (Intel Xeon).", "NumPy and SciPy, dipolar sum over the spin density: 4 s on 16 vCPUs (Intel Xeon).", "r²SCAN single point with force-theorem magnetic anisotropy, continued from the converged state (14 atoms, 75 k-points, 600-point k-mesh for the non-self-consistent bands, spin-polarised): 2.2 min on 16 vCPUs (Intel Xeon).", "r²SCAN+SOC single point, 3 runs (14 atoms, 600 k-points, non-collinear): 3.1 to 3.3 min each on 16 vCPUs (Intel Xeon), summing to 9.6 min.", "Together these used 3.2 vCPU-hours."]}}